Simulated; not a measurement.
{"formula": "Hf3Ti2In", "space_group": "Cmmm", "property": "electric field gradients and quadrupole couplings", "method": {"name": "r²SCAN", "program": "dft", "known_error": "In our tests on 74 crystals, none a known magnet or with a U, 83 quadrupole couplings lay typically 10% from the measured ones, but small ones can be far off, and in four salts with nearly degenerate d orbitals Fe's Mössbauer splittings were mostly 1.6 to 3 times too large."}, "notes": ["The gradients are for atoms at rest. Vzz is the tensor's principal value of largest size. A coupling is the size of eQVzz/h, for the isotope's tabulated quadrupole moment Q (Stone, IAEA, INDC(NDS)-0833, 2021). A site's number counts its element's sites in the structure's order.", "Spin–orbit coupling is left out, which can move the gradients at and beside Hf and In. In our tests it moved some heavy elements' by next to nothing, and Bi's in Bi₂Se₃ by over half.", "The gradients are those of the magnetic state, whose order, uneven filling of the orbitals or slight distortion can give a site a gradient or an asymmetry that the structure's symmetry forbids. Where it makes a site's atoms differ, the largest is given. An NQR line leaves out the hyperfine field of that order, which would split it.", "The remaining notes are on the crystal's structure and ground state.", "r²SCAN can give a metal moments that are too large, or that the real one lacks, and can choose the wrong order."], "caution": "Some of these results are doubtful; see the notes after them.", "values": {"sites": {"Hf1": {"Vzz_1e21_V_per_m2": -11.4, "asymmetry": 0.2, "isotope": "177Hf", "quadrupole_coupling_size_MHz": 932, "highest_NQR_line_MHz": 199}, "Hf2": {"Vzz_1e21_V_per_m2": -5.88, "asymmetry": 0.51, "isotope": "177Hf", "quadrupole_coupling_size_MHz": 479, "highest_NQR_line_MHz": 99.8}, "Ti": {"Vzz_1e21_V_per_m2": 0.54, "asymmetry": 0.7, "isotope": "49Ti", "quadrupole_coupling_size_MHz": 3.23, "highest_NQR_line_MHz": 0.656}, "In": {"Vzz_1e21_V_per_m2": 2.63, "asymmetry": 0.48, "Vzz_axis": "along b", "isotope": "115In", "quadrupole_coupling_size_MHz": 49.0, "highest_NQR_line_MHz": 8.01}}}, "structure": {"cell": {"a": 4.574, "b": 13.833, "c": 3.909}, "sites": [["Hf", "2a", 0, 0, 0], ["Hf", "4i", 0, 0.3292, 0], ["Ti", "4j", 0, 0.1712, 0.5], ["In", "2c", 0.5, 0, 0.5]], "relaxed_in": "r²SCAN", "starting_structure": "a calculated one from the Alexandria database"}, "ground_state": {"method": "r²SCAN", "program": "dft", "energy_above_hull_meV_per_atom": 31, "magnetic_order": "antiferromagnetic"}, "notes_on_the_results": {"notes": ["By Löwdin's projections, In's p orbital along the axis of Vzz holds 0.95 electrons, and the two across it 0.93 each on average. These counts move charge from anions to cations, so they compare only between sites with like neighbours, and to about 0.03 electron. In our tests an imbalance of under 0.2 electron followed the gradient poorly.", "At Hf1, Hf2 and Ti, a coarser mesh of k-points may change the gradient by up to a quarter, or by 0.04 × 10²¹ V/m² where it is small."]}, "run_times": {"this_property": ["r²SCAN single point with electric field gradients, 2 runs (12 atoms, spin-polarised): 29 s (432 k-points) and 48 s (768 k-points) on 16 vCPUs (AMD EPYC).", "r²SCAN single point (12 atoms, 384 k-points, spin-polarised): 40 s on 16 vCPUs (AMD EPYC).", "Together these used 31 vCPU-minutes."]}}